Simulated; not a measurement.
{"formula": "Pd2Pt9Sb", "space_group": "P4/mmm", "property": "Mössbauer parameters", "of": {"nucleus": "121Sb"}, "method": {"name": "r²SCAN", "program": "dft", "known_error": "In our tests its isomer shifts missed 16 measured ones by 0.5 mm/s on average, and its quadrupole couplings missed 83 measured ones of various elements, three of them Sb's, by 10% in the median."}, "notes": ["The parameters are for atoms at rest. Velocities are for the γ ray of 37.13 keV. The coupling is eQVzz, for the ground level's tabulated quadrupole moment Q of −543 mb (Stone, IAEA, INDC(NDS)-0833, 2021).", "The isomer shift is against InSb, from the density at the nucleus by a straight line that is fitted to the measured shifts of 16 sites. In our tests that line put InSb itself at +0.47 mm/s, and not at zero. How well it ranks similar crystals hasn't been tested.", "Spin–orbit coupling is left out, which can move the gradients at and beside Pt and Sb. In our tests it moved some heavy elements' by next to nothing, and Bi's in Bi₂Se₃ by over half."], "structure": {"cell": {"a": 3.995, "c": 11.739}, "sites": [["Pd", "2g", 0, 0, 0.3378], ["Pt", "1c", 0.5, 0.5, 0], ["Pt", "2e", 0, 0.5, 0.5], ["Pt", "2h", 0.5, 0.5, 0.3359], ["Pt", "4i", 0, 0.5, 0.1706], ["Sb", "1a", 0, 0, 0]], "relaxed_in": "r²SCAN", "starting_structure": "a calculated one from the Alexandria database"}, "values": {"sites": {"Sb": {"isomer_shift_mm_per_s": 1.24, "quadrupole_coupling_mm_per_s": 0.98, "Vzz_1e21_V_per_m2": -2.23, "asymmetry": 0, "Vzz_axis": "along c"}}}, "ground_state": {"method": "r²SCAN", "program": "dft", "energy_above_hull_meV_per_atom": 52, "magnetic_order": "none"}, "notes_on_the_results": {"notes": ["By Löwdin's projections, Sb's valence shell holds 1.63 s and 3.10 p electrons, of which the p orbital along the axis of Vzz holds 1.05 electrons, and the two across it 1.03 each on average. These counts move charge from anions to cations, so they compare only between sites with like neighbours, and to about 0.03 electron. In our tests an imbalance of under 0.2 electron followed the gradient poorly. In a few test crystals an s electron was worth about −19 mm/s of shift, and a p electron +1."]}, "run_times": {"this_property": ["r²SCAN single point with electric field gradients (12 atoms, 968 k-points): 13 s on 16 vCPUs (Intel Xeon).", "r²SCAN single point with electric field gradients (12 atoms, 486 k-points): 39 s on 4 vCPUs (Intel Xeon).", "r²SCAN single point (12 atoms, 486 k-points): 81 s on 4 vCPUs (Intel Xeon).", "Together these used 11 vCPU-minutes."]}}